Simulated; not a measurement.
{"film": "RhAl", "face": "RhAl(110)", "precursor": "RhH(PF3)4", "co_reactants": ["AlH(CH3)2"], "about": "A calculated cycle of thermal atomic layer deposition (ALD), in growth on one face of the film itself, so it says nothing of nucleation on another material. Its values are calculated, and use a measurement only where they say so. The precursor and the process may never have been tried, and volatility wasn't calculated. * marks an adsorbed species, (g) a gas and (s) a solid. Formulas show which atoms are joined, and no multiple bonds.", "caveat": "In rev-vdW-DF2's tests of this slab with Cl, CO and an adatom, a finer k-mesh than the energies' moved an energy of adsorption by up to 0.04 eV (2.3%), a wider cell (where the site was the same) by 0.009 eV (0.5%), and more held layers by 0.06 eV (3.7%), where the percentages are of those energies' mean size.", "series": ["Thermal ALD on RhAl(110) with AlH(CH3)2, in which the metal's precursor changes", "Thermal ALD on RhAl(110) from RhH(PF3)4, in which the co-reactant changes", "Thermal ALD from RhH(PF3)4 and AlH(CH3)2, in which the film or its face changes"], "conditions": "RhH(PF3)4 at 10 Pa for 2 s, then AlH(CH3)2 at 100 Pa for 10 s, each followed by 5 s in vacuum. Single AlH(CH3)2 units are in equilibrium with larger molecules, which are taken to land as such units with no barrier.", "method": {"slab": "The slab was cut from the crystal at rev-vdW-DF2's lattice (a = 2.990 Å), and is 6.4 Å thick, with its lowest 50% of atoms held and Al and Rh outermost. In rev-vdW-DF2 it had the lowest surface energy of 8 endings of 5 low-index faces that aren't polar, each in its smallest cell, at chemical potentials midway between those of the film's equilibria with its two neighbouring solids.", "dft": "Plane-wave PAW DFT in our DFT code. Each adsorbed fragment and each step was calculated alone on a slab about 11 to 14 Å wide. Learned potentials proposed poses and paths, and rev-vdW-DF2 gave the structures and the adsorbates' harmonic vibrations. r²SCAN+rVV10, optB88-vdW and RPBE are single points on those. optB88-vdW is close kin to rev-vdW-DF2, so their agreement shows little. RPBE has no dispersion, and can leave a molecule unbound on those structures, which acts as a false barrier to its landing, so its kinetics means little for bulky precursors.", "network": "The steps were listed by rule: the loss of each ligand, the scissions of small fragments, chosen transfers of H and of ligands, and the ways to volatile products. A step outside that list may be faster. A metal complex or silane that any of our cycles doses is taken only in the pose in which it lands, even where a step makes it on the face. Some have a form that is lower by 0.2 to about 2 eV, so such a step can be far too slow. No step here joins C* to C2*, which can matter. The co-reactant by itself runs on all this cycle's steps, which depend on the precursor's ligands, so its own deposit, and whether growth counts as self-limited, can differ greatly between cycles on one face.", "rates": "Harmonic transition-state theory, on the adsorbates' own modes less a saddle's lowest, with those under 50 cm⁻¹ raised to that, and ideal gases with their full entropy. There's no tunnelling, and equivalent paths count once. Diffusion and a molecule's landing in its adsorbed state are assumed to have no barrier. An atom joins or leaves a solid, with no barrier, as a bare adatom. On a flat face a lone one usually lies well above the solid, so the last ligand may leave more easily at a real step or island. A metal atom can also do so with one of the face's O, as at a kink, and in a further run with one halogen. Either can give etching, which may or may not be real. Where DFT's layers of a compound film's own elements, or of Al or Zn, gather into islands, atoms also pass straight between those and the solids, which can speed etching as well as growth, though a step's values are a lone adatom's. Other atoms first have to leave theirs.", "simulation": "Our own mean-field rate equations, with 15 sites a nm² and nothing fitted to measurements, ran from the clean face for up to 100 cycles. Residues can go on building up for thousands, so even a growth that isn't marked as still changing may later fall, or stop. By-products never return, one with a metal, Si or B but no C or H leaves no faster than its vapour pressure in that functional allows (where it isn't also a reactant, and the calculated solids and 100 Pa of O2 can make it up; RPBE's is often many powers of ten above the others', and can give false etching), and the face keeps its structure. In a cycle, residues stay on top and block the face, and a solid that their chemical potentials favour is only noted. The precursor was also run by itself, on the steps that all its cycles on this face share, and once more with its metal's carbides, nitrides, oxides and phosphides free to grow and one atomic layer of the film within reach. Any carbon of its own can also become graphite, with no barrier, in a third such run, and in no other. In those three its own O, and its N except on a nitride, are crowded as its other fragments are. No other solid has a surface of its own, so the model can miss the growth of an oxide that ends a real window. The cycles ended sooner only where they repeated exactly, or were very slow to integrate. Any others are marked as still changing if their deposit varied by over 5% plus 0.005 atoms a nm² in the last 30, unless they swing. A swing's mean can depend on the time steps. The metal and each calculated compound of the film's two elements can grow, with no barrier to nucleation or to mixing, though a bare metal atom reaches a compound only through its pure solid, and one atomic layer of the earlier film can react in each cycle, or in the whole of a reactant's run by itself. Many windows rest on that depth. Bare foreign adatoms that are under 1e-20 a site name no solid, unless the face also holds islands of them, or bare carbon chains.", "crowding": "A fragment's binding weakens as in DFT's layers of it, or of one with the same two or more atoms other than H, and steeply beyond the densest, which a small cell can make too sharp for a large ligand. Any other, and NH3, is raised by the layer's spreading pressure times its van der Waals footprint, and if it's volatile by at most its binding. Any attraction in DFT's layers is left out, unless single atoms gather into islands. A gas with a calculated vapour pressure counts as volatile above 1e-4 Pa, a sharp switch that can itself start or stop the growth. Only this cycle's own layers lend their curves, so another cycle on this face may crowd the same fragment differently. A molecule that may lie on top of the layer takes almost no room, so one that evaporates slowly can pile up past a layer. A metal complex's saddle is raised as its reactants are, and any other by the mean of its two sides. There are no hydrogen bonds between unlike species, so NH3 and H2O are hindered too much. In 5678 of our rev-vdW-DF2 calculations of a fragment or a saddle in a layer of another, made after this rule was chosen, the mean rise was 0.52 eV, and 0.80 eV by this rule, whose mean error was 0.50 eV (77% of the rises' mean size). 40% of those layers were of O, CO, Cl or F, and 75% on pure metals. A full layer can jam, since a step's products need their whole size in it, which can give a false lack of growth. Growth can be very sensitive to those sizes: making one residue 7% smaller cut one cycle's a hundredfold, and giving fragments that differ only in H their own sizes, in place of one, moved some onsets by over 200 K, in several functionals alike. The model also assumes that H crowds only H, that bare metal atoms crowd only each other, that a co-reactant's own O, N, halogen, Si, B, Al or Zn species crowd only each other (but for O beside a halide or oxide precursor), and that all the rest crowd each other. In DFT's layers those groups do crowd each other. The assumption stands in for a real layer's defects and for reactions on top of it, so the groups' amounts can add up to more than a real face holds. One further run has a single group."}, "checks_against_measurements": ["This model missed our pass mark against published processes (70% of each outcome right, and temperatures within 50 K, better than guessing their median and 75% in order). So did an earlier version, whose cases guided its changes. It ran at its own doses, on flat faces, and is fitted to no case, but wasn't built blind to any. Growth counted, self-limited or not, at any temperature that the paper tried, unless one foreign solid stayed favoured. The figures are rev-vdW-DF2's. Its new cases are too few for a pass. Of 6 processes that grew the metal, it grew it in 3, but all of those are just old cases with one more dose. In 6 that grew an oxide or a nitride, it grew no metal, but nothing else either. For 7 precursors, its temperatures of decomposition were a mean 219 K from the published ones (42% of the absolute temperature; +162 K with its sign), or 120 K (23%; +40 K) if their carbon can become graphite, against 85 K for guessing their median. Many of the published ones are only upper bounds, and one is disputed. On the old cases, which are no test of the changes, it grew the metal in 19 of the 24 that did (RPBE in 4, and rev-vdW-DF2 in 2 if every adsorbate crowds every other), and wrongly in 3 of the 11 that didn't. It was off by 78 K (16%; +58 K) in 18 lowest reported temperatures of growth, against 47 K for guessing, and by 267 K (50%; +255 K) in 8 of decomposition, or 126 K (24%; +37 K) with graphite, against 86 K. Temperatures outside 50 to 650 °C count as those ends, and without graphite 9 of the 15 precursors didn't decompose below 650 °C. Most of the processes that grew the metal burn the ligands of Ru, Rh or Ir, and none confirms the model's growth from a chloride, or of a silicide or an aluminide.", "Against the tabulated enthalpies of 26 whole reactions of 12 precursors (halides, carbonyls and RuO₄), for each molecule of precursor, the mean absolute error was 1.57 eV (47% of the mean size) in rev-vdW-DF2, 1.59 (47%) in r²SCAN+rVV10, 1.94 (57%) in optB88-vdW and 1.76 (52%) in RPBE. Every one was too far uphill in every method, so the methods' spread doesn't show this error. VASP repeated three of them in all but RPBE, and was a further 0.05 to 0.36 eV uphill (2% to 13% of the error). In rev-vdW-DF2, 93 differences between them of over 0.3 eV (5.1 on average) were 15% off, and 95% had the right sign. So rev-vdW-DF2 missed our pass mark (0.5 eV and 15%). For 3 that burn two precursors' ligands, the mean absolute error was 5.53 eV (8.9% of the mean size) in rev-vdW-DF2, 4.46 (7.1%) in r²SCAN+rVV10, 5.67 (9.1%) in optB88-vdW and 4.88 (7.8%) in RPBE. So rev-vdW-DF2 missed our pass mark (the same).", "Against 15 barriers of small molecules on Ru, Rh, Ir and NiAl, derived from measurements (three are those of functionals that match molecular beams, one of them RPBE), the mean absolute error was 0.41 eV (46% of the mean size) in rev-vdW-DF2, 0.50 (55%) in r²SCAN+rVV10, 0.35 (39%) in optB88-vdW and 0.16 (18%) in RPBE. On average rev-vdW-DF2 put the 7 from the gas 0.56 eV (77%) too low, the 5 splittings on the surface 0.29 eV (31%) too low and the 3 recombinations 0.28 eV (22%) too high. In rev-vdW-DF2, 29 differences between them of over 0.2 eV (0.87 on average) were 58% off, and 86% had the right sign. So rev-vdW-DF2 missed our pass mark (0.2 eV and 25%, with differences under 50% off and 85% right in sign). RPBE met it. Trends between faces are barely tested. No measured case had a halogen, a precursor or a large ligand, or was on Mo or a silicide.", "Against 9 binding energies of H, O and small molecules on Ru, Rh and Ir, derived from measurements, the mean absolute error was 0.33 eV (29% of the mean size) in rev-vdW-DF2, 0.49 (43%) in r²SCAN+rVV10, 0.33 (29%) in optB88-vdW and 0.29 (25%) in RPBE. In rev-vdW-DF2, all of them were too strong. RPBE's error is mostly that of NH₃ and two alkanes, which it binds too weakly or not at all. In rev-vdW-DF2, 7 differences between them of over 0.2 eV (0.61 on average) were 25% off, and 100% had the right sign. So rev-vdW-DF2 missed our pass mark (0.2 eV and 25%, with differences under 50% off and 85% right in sign). Trends between faces are barely tested. No measured case had a halogen, a precursor or a large ligand, or was on Mo or a compound."], "this_network": {"fragments": 57, "steps": {"with a saddle": 73, "with no saddle on their lowest proposed path": 2, "with an estimated top": 4, "dropped, since a fragment of theirs falls apart by itself": 1}, "layers": 13}, "how_steps_are_given": "Each functional's list is the reaction energy and the barrier (electronic, in eV), and log10 of the rate constant per second at 200, 300 and 400 °C. All are for the bare face, and count from reactants that lie apart, so crowding changes them. A rate is the constant times each reactant's coverage, and a landing's is for one site at its dose's pressure. The bonds and the prefactor are rev-vdW-DF2's, and the prefactor goes with the electronic barrier at 300 °C. The lists of fastest steps rank only scissions, chosen transfers and desorption, and not additions or most other reverse steps, which may be faster.", "cycle": {"simulation": "rev-vdW-DF2's at 400 °C", "outcome": "the cycles deposit an excess of the co-reactant's metal, with solid C favoured; the co-reactant by itself, from the clean face, goes on depositing its own metal", "route": "A closed route for one unit of film, which doesn't run at any useful rate. It's pieced together from the commonest steps in any of that simulation's cycles, with a preference for taking up a co-reactant and for ordinary by-products.", "net": {"reaction": "RhH(PF3)4(g) + AlH(CH3)2(g) → RhAl(s) + 4 PF3(g) + 1/4 C2H4(g) + 1/2 H2(g) + 3/2 CH4(g)", "electronic energy, and free energy at 200, 300 and 400 °C with each gas at 1 bar, in eV": {"rev-vdW-DF2": [-1.45, -4.28, -4.83, -5.37], "r²SCAN+rVV10": [-0.83, -3.66, -4.21, -4.75], "optB88-vdW": [-1.34, -4.16, -4.72, -5.25], "RPBE": [-1.79, -4.61, -5.17, -5.71]}, "agreement": "The functionals agree on the sign at 300 °C, where they differ by up to 0.96 eV, or 20% of its mean size.", "by_other_methods": {"about": "Enthalpy at 298 K, partly from measurement. The gases and the solid's free atoms are in each method, in Gaussians, with rev-vdW-DF2's vibrations. The atoms condense by their elements' measured enthalpies of sublimation (CRC Handbook, 2000), and a compound forms from its elements in rev-vdW-DF2. It has no spin–orbit coupling, whose lowering of a heavy atom would put deposition further downhill. No rate or simulation uses it. Against the tabulated enthalpies of 12 reductions of gaseous halides and oxides by H₂, the mean absolute error was 0.46 eV (20% of the mean size) in ωB97M-V, 0.55 (23%) in ωB97M(2) and 0.35 (15%) in CCSD(T). So ωB97M-V missed our pass mark (0.5 eV and 15%). On the 26 reactions by which the slabs' methods were checked, the mean absolute error was 0.72 eV (21% of the mean size) in ωB97M-V, 0.85 (25%) in ωB97M(2) and 0.32 (9.4%) in CCSD(T). On the 3 that burn ligands, the mean absolute error was 1.68 eV (2.7% of the mean size) in ωB97M-V, 1.68 (2.7%) in ωB97M(2) and 0.32 (2.1%) in CCSD(T) (on the 1 that gave a value). No scored case had Rh or Ir.", "enthalpy_at_25_°C_eV": {"CCSD(T)": -1.32, "ωB97M-V": -1.61, "ωB97M(2)": -1.03}}}, "doses": [{"dose": "RhH(PF3)4", "sum": "RhH(PF3)4(g) + Al* → RhAl(s) + 4 PF3(g) + 1/2 H2(g)", "steps": [{"step": "RhH(PF3)4(g) → RhH(PF3)4*", "rev-vdW-DF2": [-0.58, 0.0, 3.6, 3.5, 3.0], "r²SCAN+rVV10": [-0.72, 0.0, 3.6, 3.5, 3.5], "optB88-vdW": [-0.78, 0.0, 3.6, 3.5, 3.5], "RPBE": [0.34, 0.34, -5.3, -4.5, -3.8]}, {"step": "RhH(PF3)4* → Rh(PF3)4* + H*", "note": "In DFT further bonds parted beyond its top.", "rev-vdW-DF2": [-1.43, 0.23, 10.8, 11.1, 11.3], "r²SCAN+rVV10": [-1.75, 0.07, 12.5, 12.5, 12.5], "optB88-vdW": [-1.25, 0.27, 10.4, 10.8, 11.1], "RPBE": [-0.11, 0.84, 4.3, 5.7, 6.8], "bonds_at_the_saddle": "Rh–H 2.16 Å", "log10_prefactor": 13.1}, {"step": "Rh(PF3)4* → Rh(PF3)3* + PF3*", "rev-vdW-DF2": [-1.86, 0.06, 11.0, 11.2, 11.3], "r²SCAN+rVV10": [-2.03, 0.0, 11.8, 11.8, 11.8], "optB88-vdW": [-1.87, 0.01, 11.6, 11.7, 11.7], "RPBE": [-2.27, 0.0, 12.7, 12.5, 12.4], "bonds_at_the_saddle": "Rh–P 3.00 Å", "log10_prefactor": 11.7}, {"step": "Rh(PF3)3* → Rh(PF3)2* + PF3*", "rev-vdW-DF2": [-0.77, 0.57, 6.3, 7.4, 8.1], "r²SCAN+rVV10": [-0.8, 0.67, 5.3, 6.5, 7.4], "optB88-vdW": [-0.73, 0.57, 6.3, 7.3, 8.1], "RPBE": [-0.85, 0.62, 5.8, 7.0, 7.8], "bonds_at_the_saddle": "Rh–P 2.35 Å", "log10_prefactor": 12.4}, {"step": "Rh(PF3)2* → Rh(PF3)* + PF3*", "rev-vdW-DF2": [0.05, 0.62, 6.0, 7.1, 7.9], "r²SCAN+rVV10": [-0.02, 0.59, 6.3, 7.3, 8.1], "optB88-vdW": [0.08, 0.68, 5.3, 6.6, 7.4], "RPBE": [-0.01, 0.83, 3.8, 5.3, 6.3], "bonds_at_the_saddle": "Rh–P 2.85 Å", "log10_prefactor": 12.5}, {"step": "Rh(PF3)* → Rh* + PF3*", "rev-vdW-DF2": [0.05, 1.03, 1.5, 3.4, 4.7], "r²SCAN+rVV10": [-0.01, 0.97, 2.1, 3.9, 5.1], "optB88-vdW": [0.07, 1.04, 1.3, 3.2, 4.6], "RPBE": [0.07, 1.08, 0.8, 2.9, 4.3], "bonds_at_the_saddle": "Rh–P 3.48 Å", "log10_prefactor": 12.4}, {"step": "PF3* → PF3(g)", "times": "4", "rev-vdW-DF2": [1.74, 1.74, -1.0, 2.0, 4.1], "r²SCAN+rVV10": [2.14, 2.14, -5.3, -1.6, 1.1], "optB88-vdW": [1.7, 1.7, -0.6, 2.3, 4.4], "RPBE": [1.19, 1.19, 4.8, 6.8, 8.2], "log10_prefactor": 17.3}, {"step": "2 H* → H2*", "times": "1/2", "rev-vdW-DF2": [0.47, 0.48, 7.8, 8.9, 9.7], "r²SCAN+rVV10": [0.49, 0.49, 7.6, 8.8, 9.6], "optB88-vdW": [0.45, 0.48, 8.0, 9.1, 9.9], "RPBE": [0.43, 0.45, 8.3, 9.3, 10.0], "bonds_at_the_saddle": "H–H 1.18 Å", "log10_prefactor": 13.2}, {"step": "H2* → H2(g)", "times": "1/2", "rev-vdW-DF2": [0.52, 0.52, 9.4, 10.3, 10.9], "r²SCAN+rVV10": [0.71, 0.71, 7.3, 8.5, 9.4], "optB88-vdW": [0.41, 0.41, 10.5, 11.2, 11.6], "RPBE": [0.3, 0.3, 11.7, 12.1, 12.5], "log10_prefactor": 14.8}, {"step": "Rh* → Rh(s)", "reaction_energy_eV": {"rev-vdW-DF2": -1.04, "r²SCAN+rVV10": -1.07, "optB88-vdW": -0.93, "RPBE": -0.76}}, {"step": "Rh(s) + Al* → RhAl(s)", "reaction_energy_eV": {"rev-vdW-DF2": -1.54, "r²SCAN+rVV10": -1.76, "optB88-vdW": -1.51, "RPBE": -1.76}}]}, {"dose": "AlH(CH3)2", "sum": "AlH(CH3)2(g) → Al* + 1/4 C2H4(g) + 3/2 CH4(g)", "steps": [{"step": "AlH(CH3)2(g) → AlH(CH3)2*", "rev-vdW-DF2": [-2.43, 0.0, 3.7, 4.8, 4.9], "r²SCAN+rVV10": [-2.72, 0.0, 2.7, 4.1, 4.8], "optB88-vdW": [-2.36, 0.0, 3.6, 4.7, 4.9], "RPBE": [-1.69, 0.0, 4.6, 5.0, 4.9]}, {"step": "AlH(CH3)2* → Al(CH3)2* + H*", "rev-vdW-DF2": [0.02, 0.05, 12.3, 12.4, 12.4], "r²SCAN+rVV10": [-0.07, 0.05, 13.0, 13.1, 13.1], "optB88-vdW": [0.12, 0.12, 11.2, 11.4, 11.6], "RPBE": [0.13, 0.13, 11.1, 11.4, 11.6], "bonds_at_the_saddle": "Al–H 2.67 Å", "log10_prefactor": 12.8}, {"step": "Al(CH3)2* → Al(CH3)* + CH3*", "rev-vdW-DF2": [-0.3, 10.3, 10.7, 11.0], "r²SCAN+rVV10": [-0.35, 0.29, 9.8, 10.3, 10.7], "optB88-vdW": [0.2, 10.8, 11.2, 11.4], "RPBE": [10.3, 10.7, 11.0], "bonds_at_the_saddle": "Al–C 2.70 Å", "log10_prefactor": 12.9}, {"step": "Al(CH3)* → Al* + CH3*", "rev-vdW-DF2": [0.88, 1.46, -3.0, -0.4, 1.5], "r²SCAN+rVV10": [0.9, 1.58, -4.3, -1.4, 0.6], "optB88-vdW": [0.97, 1.47, -3.1, -0.4, 1.4], "RPBE": [1.29, 1.79, -6.5, -3.2, -0.9], "bonds_at_the_saddle": "Al–C 2.71 Å", "log10_prefactor": 12.5}, {"step": "CH3* → CH2* + H*", "times": "1/2", "rev-vdW-DF2": [0.26, 0.64, 7.1, 8.1, 8.9], "r²SCAN+rVV10": [0.29, 0.7, 6.5, 7.6, 8.4], "optB88-vdW": [0.32, 0.71, 6.4, 7.5, 8.4], "RPBE": [0.34, 0.7, 6.5, 7.7, 8.5], "bonds_at_the_saddle": "C–H 1.73 Å", "log10_prefactor": 13.8}, {"step": "2 CH2* → C2H4*", "times": "1/4", "rev-vdW-DF2": [-1.31, 0.59, 6.2, 7.4, 8.2], "r²SCAN+rVV10": [-1.33, 0.62, 5.9, 7.2, 8.0], "optB88-vdW": [-1.39, 0.59, 6.3, 7.5, 8.3], "RPBE": [-1.47, 0.6, 6.2, 7.4, 8.2], "bonds_at_the_saddle": "C–C 2.10 Å", "log10_prefactor": 12.6}, {"step": "C2H4* → C2H4(g)", "times": "1/4", "rev-vdW-DF2": [1.1, 1.1, 5.1, 6.9, 8.2], "r²SCAN+rVV10": [1.27, 1.27, 3.3, 5.5, 7.0], "optB88-vdW": [1.03, 1.03, 5.8, 7.6, 8.8], "RPBE": [0.45, 0.45, 12.0, 12.7, 13.1], "log10_prefactor": 16.6}, {"step": "CH3* + H* → CH4*", "times": "3/2", "rev-vdW-DF2": [-0.16, 0.65, 6.6, 7.9, 8.8], "r²SCAN+rVV10": [0.01, 0.78, 5.1, 6.7, 7.8], "optB88-vdW": [-0.31, 0.62, 6.9, 8.2, 9.1], "RPBE": [-0.58, 0.51, 8.0, 9.1, 9.8], "bonds_at_the_saddle": "C–H 1.60 Å", "log10_prefactor": 13.6}, {"step": "CH4* → CH4(g)", "times": "3/2", "rev-vdW-DF2": [0.12, 0.12, 11.4, 11.4, 11.4], "r²SCAN+rVV10": [0.15, 0.15, 11.1, 11.2, 11.2], "optB88-vdW": [0.16, 0.16, 11.0, 11.1, 11.1], "RPBE": [-0.07, 0.0, 13.0, 13.1, 12.8], "log10_prefactor": 12.5}]}]}, "competing_reactions": {"fastest_steps_of_each_reactant_and_ligand": {"RhH(PF3)4*": [{"step": "RhH(PF3)4* → RhH(PF3)4(g)", "rev-vdW-DF2": [0.58, 0.58, 12.1, 13.0, 13.1], "r²SCAN+rVV10": [0.72, 0.72, 10.6, 11.8, 12.5], "optB88-vdW": [0.78, 0.78, 10.0, 11.2, 12.1], "RPBE": [-0.34, 0.0, 13.0, 13.1, 13.1], "log10_prefactor": 18.1}, {"step": "RhH(PF3)4* → Rh(PF3)4* + H*", "values": "as above"}, {"step": "RhH(PF3)4* + H* → Rh(PF3)4* + H2*", "rev-vdW-DF2": [-0.96, 0.71, 6.5, 7.7, 8.7], "r²SCAN+rVV10": [-1.26, 0.83, 5.2, 6.7, 7.7], "optB88-vdW": [-0.8, 0.67, 6.9, 8.1, 8.9], "RPBE": [0.31, 0.86, 4.8, 6.4, 7.5], "bonds_at_the_saddle": "Rh–H 2.33 Å, H–H 0.96 Å", "log10_prefactor": 14.0}], "AlH(CH3)2*": [{"step": "AlH(CH3)2* → Al(CH3)2* + H*", "values": "as above"}, {"step": "AlH(CH3)2* → AlH(CH3)* + CH3*", "note": "Its top isn't a converged saddle, but is held where a learned potential's was.", "rev-vdW-DF2": [-0.19, 9.4, 9.8, 10.1], "r²SCAN+rVV10": [-0.35, 0.14, 10.4, 10.7, 10.9], "optB88-vdW": [-0.06, 0.29, 8.9, 9.4, 9.8], "RPBE": [-0.05, 0.38, 7.9, 8.6, 9.1], "log10_prefactor": 11.9}, {"step": "AlH(CH3)2* → AlH(CH3)2(g)", "rev-vdW-DF2": [2.43, 2.43, -8.3, -4.0, -1.0], "r²SCAN+rVV10": [2.72, 2.72, -11.4, -6.5, -3.1], "optB88-vdW": [2.36, 2.36, -7.6, -3.4, -0.5], "RPBE": [1.69, 1.69, -0.5, 2.5, 4.6], "log10_prefactor": 17.4}], "PF3*": [{"step": "PF3* → PF2* + F*", "rev-vdW-DF2": [-0.2, 0.94, 3.8, 5.5, 6.7], "r²SCAN+rVV10": [-0.13, 1.13, 1.7, 3.8, 5.2], "optB88-vdW": [-0.23, 0.86, 4.6, 6.1, 7.2], "RPBE": [-0.15, 1.02, 2.8, 4.7, 6.0], "bonds_at_the_saddle": "P–F 2.62 Å", "log10_prefactor": 13.7}, {"step": "PF3* → PF3(g)", "values": "as above"}], "CH3*": [{"step": "CH3* → CH2* + H*", "values": "as above"}, {"step": "CH3* → CH3(g)", "rev-vdW-DF2": [1.93, 1.93, -3.2, 0.2, 2.5], "r²SCAN+rVV10": [1.9, 1.9, -2.9, 0.4, 2.7], "optB88-vdW": [1.83, 1.83, -2.2, 1.0, 3.3], "RPBE": [1.36, 1.36, 2.9, 5.2, 6.8], "log10_prefactor": 17.1}]}, "the_precursor_alone": {"about": "One dose and purge of the precursor on the clean face at 400 °C, in rev-vdW-DF2's simulation.", "gases_given_off_less_taken_up_per_nm2": {"RhH(PF3)4(g)": -0.84, "AlF3(g)": 0.56, "H2(g)": 0.35, "HF(g)": 0.14, "PF3(g)": 0.1}, "left_on_each_nm2": {"P*": 3.2, "AlF3*": 2.2, "F*": 0.56, "Rh*": 0.51, "AlF2*": 0.36}, "one_of_its_routes": "4 RhAl(s) + RhH(PF3)4(g) → 5 Rh(s) + 4 AlF3* + 1/2 H2(g) + 4 P*", "steps": [{"step": "RhH(PF3)4(g) → RhH(PF3)4*", "values": "as above"}, {"step": "RhH(PF3)4* → Rh(PF3)4* + H*", "values": "as above"}, {"step": "Rh(PF3)4* → Rh(PF3)3* + PF3*", "values": "as above"}, {"step": "Rh(PF3)3* → Rh(PF3)2* + PF3*", "values": "as above"}, {"step": "Rh(PF3)2* → Rh(PF3)* + PF3*", "values": "as above"}, {"step": "Rh(PF3)* → Rh* + PF3*", "values": "as above"}, {"step": "PF3* → PF2* + F*", "times": "4", "values": "as above"}, {"step": "PF2* → PF* + F*", "times": "4", "rev-vdW-DF2": [0.05, 0.33, 9.8, 10.4, 10.8], "r²SCAN+rVV10": [0.4, 9.0, 9.7, 10.3], "optB88-vdW": [-0.12, 0.26, 10.6, 11.0, 11.3], "RPBE": [0.16, 0.41, 8.9, 9.7, 10.2], "bonds_at_the_saddle": "F–P 2.68 Å", "log10_prefactor": 13.3}, {"step": "PF* → F* + P*", "times": "4", "note": "Its top isn't a converged saddle, but is held where a learned potential's was.", "rev-vdW-DF2": [-0.07, 10.2, 10.6, 10.9], "r²SCAN+rVV10": [-0.2, 0.21, 10.2, 10.6, 10.9], "optB88-vdW": [-0.15, 0.26, 9.8, 10.3, 10.6], "RPBE": [-0.15, 0.15, 10.9, 11.2, 11.4], "log10_prefactor": 12.5}, {"step": "2 H* → H2*", "times": "1/2", "values": "as above"}, {"step": "H2* → H2(g)", "times": "1/2", "values": "as above"}, {"step": "Rh* → Rh(s)", "values": "as above"}, {"step": "RhAl(s) → Rh(s) + Al*", "times": "4", "reaction_energy_eV": {"rev-vdW-DF2": 1.54, "r²SCAN+rVV10": 1.76, "optB88-vdW": 1.51, "RPBE": 1.76}}, {"step": "Al* + F* → AlF*", "times": "4", "rev-vdW-DF2": [-1.41, 0.15, 10.7, 11.0, 11.2], "r²SCAN+rVV10": [-1.53, 0.31, 9.0, 9.6, 10.0], "optB88-vdW": [-1.36, 0.13, 10.9, 11.1, 11.3], "RPBE": [-1.56, 0.17, 10.5, 10.8, 11.0], "bonds_at_the_saddle": "Al–F 2.39 Å", "log10_prefactor": 12.3}, {"step": "AlF* + F* → AlF2*", "times": "4", "rev-vdW-DF2": [-0.68, 0.17, 10.5, 10.8, 11.0], "r²SCAN+rVV10": [-0.71, 0.27, 9.4, 9.9, 10.3], "optB88-vdW": [-0.68, 0.15, 10.7, 10.9, 11.1], "RPBE": [-0.6, 0.19, 10.2, 10.6, 10.8], "bonds_at_the_saddle": "Al–F 2.54 Å", "log10_prefactor": 12.3}, {"step": "AlF2* + F* → AlF3*", "times": "4", "rev-vdW-DF2": [-0.57, 0.09, 11.2, 11.4, 11.5], "r²SCAN+rVV10": [-0.64, 0.08, 11.2, 11.4, 11.5], "optB88-vdW": [-0.59, 0.08, 11.3, 11.4, 11.5], "RPBE": [-0.5, 0.12, 10.8, 11.1, 11.2], "bonds_at_the_saddle": "Al–F 3.06 Å", "log10_prefactor": 12.1}]}, "by_thermodynamics": {"about": "Each reactant's most favourable overall reaction by itself or with the film, whatever its rate, among the calculated solids and this network's gases, by rev-vdW-DF2's free energy at 300 °C.", "RhH(PF3)4": {"reaction": "4 RhAl(s) + RhH(PF3)4(g) → 4 AlF3(s) + 2 Rh2P(s) + RhP2(s) + 1/2 H2(g)", "electronic energy, and free energy at 200, 300 and 400 °C with each gas at 1 bar, in eV": {"rev-vdW-DF2": [-17.43, -15.93, -15.61, -15.31], "r²SCAN+rVV10": [-18.99, -17.49, -17.17, -16.87], "optB88-vdW": [-18.78, -17.27, -16.96, -16.65], "RPBE": [-13.22, -11.72, -11.4, -11.1]}, "agreement": "The functionals agree on the sign at 300 °C, where they differ by up to 5.77 eV, or 38% of its mean size."}, "AlH(CH3)2": {"reaction": "4/9 RhAl(s) + AlH(CH3)2(g) → 2/9 Rh2Al5(s) + 1/12 Al4C3(s) + 7/4 CH4(g)", "electronic energy, and free energy at 200, 300 and 400 °C with each gas at 1 bar, in eV": {"rev-vdW-DF2": [-1.83, -1.83, -1.86, -1.87], "r²SCAN+rVV10": [-1.99, -1.99, -2.01, -2.03], "optB88-vdW": [-1.73, -1.73, -1.75, -1.77], "RPBE": [-1.73, -1.73, -1.75, -1.77]}, "agreement": "The functionals agree on the sign at 300 °C, where they differ by up to 0.26 eV, or 14% of its mean size."}}, "decomposition_in_the_gas": {"method": "Single points in Gaussian bases in our DFT code, on PBE0-D3(BJ) structures, for the single steps that a search with the learned potential OrbMol-v2 found likeliest. Saddles have transition-state theory's rates, and bonds that break without one a ceiling, from rejoining at every collision. The rates are for 10 Pa of the vapour in 100 Pa of N2, and are forward ones alone, so less is lost where the products rejoin. Surfaces, chains and routes of several steps aren't counted, and can be far faster. Against 5 measured rates of silanes' and aluminium alkyls' eliminations at high pressure, the rates were off by a mean factor of 18.1 in ωB97M-V, 19.8 in PBE0-D3(BJ) and 86.0 in r²SCAN-D4. As free-energy barriers, in ωB97M-V, 8 differences between them of over 0.2 eV (0.68 on average) were 29% off, and 100% had the right sign. So ωB97M-V missed our pass mark (tenfold, with differences under 50% off and 85% right in sign). No transition metal's rate was checked, nor the slowing at low pressure. These rates aren't in the simulation.", "RhH(PF3)4": {"fastest_at_400_°C": "RhH(PF3)4 → RhH(PF3)3 + PF3", "log10 of a ceiling on the calculated channels' forward rate per second at 200, 300 and 400 °C": {"ωB97M-V": [5.9, 6.6, 6.8], "PBE0-D3(BJ)": [5.0, 6.5, 6.7], "r²SCAN-D4": [4.2, 6.3, 6.7], "ωB97M(2)": [4.5, 6.4, 6.7], "CCSD(T)": [5.4, 6.5, 6.7]}}, "AlH(CH3)2": {"fastest_at_400_°C": "AlH(CH3)2 → AlH(CH3) + CH3", "log10 of a ceiling on the calculated channels' forward rate per second at 200, 300 and 400 °C": {"ωB97M-V": [-20.9, -14.0, -9.5], "PBE0-D3(BJ)": [-19.9, -12.5, -7.8], "r²SCAN-D4": [-18.8, -11.5, -6.9], "ωB97M(2)": [-21.1, -13.9, -9.3], "CCSD(T)": [-20.2, -13.2, -8.7]}, "notes_on_the_results": {"doubts": ["The splitting of Al2H2(CH3)4 or Al3H3(CH3)6 isn't counted as decomposition. In ωB97M-V, under 0.1% of the formula units in 10 Pa are single AlH(CH3)2 at 100 °C, and 99.9% at 400 °C. The total lacks their reactions with each other, and the oligomers' own channels."]}}}}, "simulated_growth": {"about": "Simulated every 25 °C. Growth is the metal's atoms a nm² in the last cycle, and counts from 0.15. It's unlimited, as in chemical vapour deposition, if it's over 30 or if a dose of the precursor by itself still deposits over a quarter as much after 200 to 1,900 s of it, on the shared steps, which lack any traps or routes that this cycle's add. That deposit may then still be changing, by tenfold or more. What one reactant deposits otherwise is named at about that share, and etching is a net loss of the metal. Such rates assume an endless supply of gas. Self-limited growth needn't be saturated, since the cycle may clear the residues that stop a reactant by itself. A window is where growth is self-limited, the metal's share of the deposit is within 9 at.% of the film's, the precursor doesn't go on depositing with its residues, and no foreign solid is named. One is named only if it's favoured at the end of every dose (in unlimited growth, of the precursor's), among the elements and the incomplete set of compounds, nearly all binary, that were calculated. The face also has to hold over one atom a nm² of each of its foreign elements, even if only in whole ligands, so a solid may be favoured within a window too. Of several, the one that gains most for each of its atoms is named, though another may be more stable. All four functionals put every checked deposition from a halide, a carbonyl or RuO4 too far uphill, by about half of its enthalpy's mean size, so a lack of growth, or etching, may be false even where they agree.", "doubt": "Any metal from the precursor by itself grows at this compound face's rates, though it would soon cover the face, so such growth may be false. AlF3 leaves as fast as its vapour pressure in the model allows at 375 °C in rev-vdW-DF2; 425 °C in optB88-vdW. That rate is an upper bound, and the pressure can be several powers of ten off, so any etching, onset or end of growth there is unsure.", "rev-vdW-DF2": {"outcomes": {"50 to 200 °C": "no growth of RhAl, with solid C favoured", "225 °C": "no growth of RhAl, with solid C favoured; the co-reactant by itself, from the clean face, goes on depositing its own metal", "250 to 650 °C": "the cycles deposit an excess of the co-reactant's metal, with solid C favoured; the co-reactant by itself, from the clean face, goes on depositing its own metal"}, "°C": [100, 150, 200, 250, 300, 350, 400], "Rh in a cycle": [0, 0, 0, 0.0061, 0.01, 0.015, 0.015], "Al in a cycle": [0, 0, 0.0083, 2.5, 34, 330, 2400], "Rh from the precursor alone": [0, 0, 0.013, 0.029, 0.03, 0.028, 0.028], "atoms from AlH(CH3)2 alone, in one dose after a long exposure of the clean face": [0, 0, 0.11, 2.3, 34, 330, 2400], "still_changing_in_the_last_cycle": "175 °C", "at_225_°C_where_the_cycles_give_no_growth": {"left_on_each_nm2": {"Al*": 16, "Al(CH3)*": 7.5, "C2*": 3.0, "P*": 2.8}, "most_limiting_step": "RhH(PF3)4* → Rh(PF3)4* + H*, in the dose and purge of RhH(PF3)4. Its barrier on the bare face is 0.23 eV. Made ten times faster both ways, it raises the growth a few cycles later from 0.0034 to 0.03, the most of 37 tried that pile up no residue. Over the last 20 of 200 more cycles the mean growth is 0.031 with that haste, and 0.0035 without."}}, "r²SCAN+rVV10": {"outcomes": {"50 °C": "no growth of RhAl, with solid Rh2P favoured", "75 to 175 °C": "no growth of RhAl, with solid C favoured", "200 °C": "unlimited growth, off the film's composition, with solid C favoured", "225 °C": "no growth of RhAl, with solid C favoured", "250 to 275 °C": "no growth of RhAl, with solid C favoured; the co-reactant by itself, from the clean face, goes on depositing its own metal", "300 to 450 °C": "the cycles deposit an excess of the co-reactant's metal, with solid C favoured; the co-reactant by itself, from the clean face, goes on depositing its own metal", "475 to 650 °C": "the cycles deposit an excess of the co-reactant's metal, with solid C favoured; the co-reactant by itself, from the clean face, goes on depositing its own metal; the precursor by itself deposits more if its residues can form Rh2P"}, "°C": [100, 150, 200, 250, 300, 350, 400], "Rh in a cycle": [0.1, 0.13, 0.15, 0, 0.0072, 0.0091, 0.0097], "Al in a cycle": [0, 0, 0.0067, 0.012, 3.3, 36, 310], "Rh from the precursor alone": [0.1, 0.12, 0.18, 0.27, 0.36, 0.33, 0.33], "atoms from AlH(CH3)2 alone, in one dose after a long exposure of the clean face": [0, 0, 0, 3.3, 38, 320], "still_changing_in_the_last_cycle": "225 to 250 and 375 to 400 °C", "earlier_cycles_that_did_grow_where_the_last_doesn't,_if_ten_or_more": {"225 °C": 24}, "at_175_°C_where_the_cycles_give_no_growth": {"left_on_each_nm2": {"P*": 6.4, "Al(CH3)*": 5.4, "AlF*": 3.5, "C2*": 1.1}, "most_limiting_step": "RhH(PF3)4* → Rh(PF3)4* + H*, in the dose and purge of RhH(PF3)4. Its barrier on the bare face is 0.07 eV. Made ten times faster both ways, it raises the growth a few cycles later from 0.14 to 0.45, the most of 9 tried that pile up no residue. Over the last 20 of 200 more cycles the mean growth is 0.42 with that haste, and 0.14 without."}}, "optB88-vdW": {"outcomes": {"50 to 200 °C": "no growth of RhAl, with solid C favoured", "225 °C": "no growth of RhAl, with solid C favoured; the co-reactant by itself, from the clean face, goes on depositing its own metal", "250 to 650 °C": "the cycles deposit an excess of the co-reactant's metal, with solid C favoured; the co-reactant by itself, from the clean face, goes on depositing its own metal"}, "°C": [100, 150, 200, 250, 300, 350, 400], "Rh in a cycle": [0, 0, 0, 0, 0, 0, 0], "Al in a cycle": [0, 0, 0.026, 1.8, 24, 160, 720], "Rh from the precursor alone": [0, 0, 0.0078, 0.019, 0.035, 0.054, 0.03], "atoms from AlH(CH3)2 alone, in one dose after a long exposure of the clean face": [0, 0, 0.081, 1.8, 28, 240, 1400], "still_changing_in_the_last_cycle": "200 °C", "at_225_°C_where_the_cycles_give_no_growth": {"left_on_each_nm2": {"Al*": 16, "Al(CH3)*": 7.9, "P*": 3.6, "C2*": 2.4}, "most_limiting_step": "RhH(PF3)4* → Rh(PF3)4* + H*, in the dose and purge of RhH(PF3)4. Its barrier on the bare face is 0.27 eV. Made ten times faster both ways, it raises the growth a few cycles later from 0.001 to 0.01, the most of 25 tried that pile up no residue. Over the last 20 of 200 more cycles the mean growth is 0.0029 with that haste, and 0.00029 without."}}, "RPBE": {"outcomes": {"50 to 300 °C": "no growth of RhAl, with solid C favoured", "325 °C": "no growth of RhAl, with solid C favoured; the co-reactant by itself, from the clean face, goes on depositing its own metal", "350 to 650 °C": "the cycles deposit an excess of the co-reactant's metal, with solid C favoured; the co-reactant by itself, from the clean face, goes on depositing its own metal"}, "°C": [100, 150, 200, 250, 300, 350, 400], "Rh in a cycle": [0, 0, 0, 0, 0, 0, 0], "Al in a cycle": [0, 0, 0, 0, 0.035, 1.0, 7.3], "Rh from the precursor alone": [0, 0, 0, 0, 0, 0, 0], "atoms from AlH(CH3)2 alone, in one dose after a long exposure of the clean face": [0, 0, 0, 0, 0.071, 0.94, 7.3], "still_changing_in_the_last_cycle": "300 to 325 °C", "at_325_°C_where_the_cycles_give_no_growth": {"left_on_each_nm2": {"Al*": 16, "Al(CH3)*": 6.6, "C2*": 4.0}}}, "rev-vdW-DF2, if every adsorbate crowds every other": {"50 to 175 °C": "no growth of RhAl, with solid Rh2P favoured", "200 °C": "no growth of RhAl, with solid AlP favoured", "225 to 250 °C": "no growth of RhAl, with solid C favoured", "275 °C": "no growth of RhAl, with solid C favoured; the co-reactant by itself, from the clean face, goes on depositing its own metal", "300 to 475 °C": "the cycles deposit an excess of the co-reactant's metal, with solid C favoured; the co-reactant by itself, from the clean face, goes on depositing its own metal", "500 to 650 °C": "the cycles deposit an excess of the co-reactant's metal; the co-reactant by itself, from the clean face, goes on depositing its own metal"}}, "one_simulated_cycle": {"about": "Cycle 100 of rev-vdW-DF2's simulation at 400 °C, on each nm². Only the largest amounts are given.", "doses": [{"dose": "RhH(PF3)4", "gases_given_off_less_taken_up": {"PF3(g)": 0.059, "H2(g)": 0.018, "RhH(PF3)4(g)": -0.015}, "left_after_its_purge": {"Al*": 16, "Al(CH3)*": 5.9, "P*": 3.2, "C2*": 2.5}, "change_in_solids": {"Al(s)": -0.054}}, {"dose": "AlH(CH3)2", "gases_given_off_less_taken_up": {"H2(g)": 6000, "AlH(CH3)2(g)": -2400, "C2H2(g)": 2400, "CH4(g)": 53, "CH3(g)": 5.4, "C2H4(g)": 0.11}, "left_after_its_purge": {"Al*": 16, "Al(CH3)*": 5.9, "P*": 3.2, "C2*": 2.5}, "change_in_solids": {"Al(s)": 2400}}]}, "simulated_window_up_to_400_°C": {"rev-vdW-DF2": "none", "r²SCAN+rVV10": "none", "optB88-vdW": "none", "RPBE": "none", "agreement": "No functional has one.", "rev-vdW-DF2, if every adsorbate crowds every other": "none"}}